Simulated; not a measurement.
{"formula": "TiO2", "space_group": "I4_1/amd", "property": "a dopant's or impurity's charge states, levels and formation energy", "of": {"defect": "Ag on Ti's site"}, "series": ["Guests on Ti's site in TiO2 (I4_1/amd)", "Ag on Ti's site in different crystals"], "results": {"r²SCAN": {"method": {"name": "r²SCAN supercell at one k-point, searched from several starting structures in PBEsol, corrected for its size, and set against HSE06's band edges, with the energies of the states that are stable or nearly so from a larger supercell of 144 atoms", "program": "VASP 6.6.1 for the supercells and the alignment of the band edges, and our DFT code for the host's permittivities, gap in HSE06 and competing phases, with our own scripts for the search, the relaxations and the size correction", "known_error": "As it's run here, against 33 measured levels of 4d and 5d metals on a site (21 in Si or Ge), this method was 0.18 eV off on average, or 14% of the gap (35% at worst), and mostly too high, where guessing mid-gap is 26% off. Any that it didn't find in the gap (5) count as at its edge. That passed our mark. The tests of the method as it's run here weren't blind: the calculation, and our rules for which values count, were refined after results on those cases had been seen, though nothing was fitted to them. Formation energies were checked only for 8 interstitial 3d metals in Si, and were 0.43 eV (16%) from measured ones on average, and mostly too low.", "formation_energies": "They are VASP's, all raised by 0.02 eV, which is our DFT code's difference from it on single points at a charge of −1, each with its own elements. That is because VASP's PAW files here are lighter. At a charge of +3 the shifted energy still lies about 0.18 eV above our DFT code's."}, "values": {"host_band_gap_in_HSE06_eV": 3.63, "stable_charges": [1, 0, -1, -2, -3], "further_charges_may_be_stable": true, "transition_levels": [{"charges": "+1/0", "above_valence_band_eV": 1.24, "below_conduction_band_eV": 2.4}, {"charges": "0/-1", "above_valence_band_eV": 1.5, "below_conduction_band_eV": 2.14}, {"charges": "-1/-2", "above_valence_band_eV": 2.0, "below_conduction_band_eV": 1.64}, {"charges": "-2/-3", "above_valence_band_eV": 2.74, "below_conduction_band_eV": 0.9}], "formation_energy_with_fermi_level_at_valence_band_top_eV": {"+1": 3.13, "0": 4.37, "-1": 5.87, "-2": 7.86, "-3": 10.6}, "formation_energy_with_fermi_level_in_mid_gap_eV": 4.05, "growth_for_these_energies": {"favours_the_defect": "most", "chemical_potentials_from_elements_at_0_K_eV": {"Ag": 0.0, "Ti": -7.8}, "in_equilibrium_with": ["elemental Ag", "O₂ gas at 1000 K and 1 bar"]}, "unpaired_electrons": {"+1": 0, "0": 1, "-1": 2, "-2": 1, "-3": 0}, "capture_of_a_carrier": {"charge_before": -2, "captures": "hole", "zero_phonon_line_eV": 2.0, "relaxation_energy_eV": 0.81, "mean_phonon_energy_meV": null, "huang_rhys_factor": null, "classical_barrier_to_nonradiative_capture_eV": 0.44, "emission_peak_if_radiative_eV": 1.19, "emission_width_at_300_K_eV": null}}, "bader_charges": {"method": "Bader's partition of r²SCAN's density in our DFT code, on VASP's structures and spins, in units of e. They are usually much smaller than formal charges.", "by_the_cell's_charge": {"+3": {"guest": 1.4, "atom_that_it_replaces": 2.37, "nearest_neighbours": [{"element": "O", "count": 5, "mean_charge": -0.88, "in_the_perfect_crystal": -1.19}]}, "+1": {"guest": 1.63, "atom_that_it_replaces": 2.37, "nearest_neighbours": [{"element": "O", "count": 6, "mean_charge": -1.0, "in_the_perfect_crystal": -1.19}]}, "0": {"guest": 1.52, "atom_that_it_replaces": 2.37, "nearest_neighbours": [{"element": "O", "count": 6, "mean_charge": -1.04, "in_the_perfect_crystal": -1.19}]}, "−1": {"guest": 1.36, "atom_that_it_replaces": 2.37, "nearest_neighbours": [{"element": "O", "count": 6, "mean_charge": -1.09, "in_the_perfect_crystal": -1.19}]}, "−2": {"guest": 1.12, "atom_that_it_replaces": 2.37, "nearest_neighbours": [{"element": "O", "count": 6, "mean_charge": -1.12, "in_the_perfect_crystal": -1.19}]}, "−3": {"guest": 0.82, "atom_that_it_replaces": 2.37, "nearest_neighbours": [{"element": "O", "count": 6, "mean_charge": -1.12, "in_the_perfect_crystal": -1.19}]}}}, "second_code": {"method": "Our DFT code repeated the stable states in r²SCAN as single points on VASP's structures and spins, with its own PAW files and its own energies of the elements. It then searched each for a lower electronic state, with the spin free and the atoms held. The structures, the band edges, any change in a larger supercell and any hydrogen-like estimate are taken from the first calculation, so those aren't checked.", "levels_above_valence_band": {"(+1/0)": {"VASP_eV": 1.24, "dft_eV": 1.24, "difference_as_percent_of_the_gap": 0.0}, "(0/−1)": {"VASP_eV": 1.5, "dft_eV": 1.5, "difference_as_percent_of_the_gap": 0.1}, "(−1/−2)": {"VASP_eV": 2.0, "dft_eV": 1.97, "difference_as_percent_of_the_gap": -0.7}, "(−2/−3)": {"VASP_eV": 2.74, "dft_eV": 2.65, "difference_as_percent_of_the_gap": -2.4}}, "formation_energy_from_the_elements_in_mid_gap": {"VASP_eV": 11.83, "dft_eV": 11.85, "difference_as_percent": 0.2}, "search_by_charge": {"+3": "It found no state more than 0.05 eV lower.", "+1": "It found no state more than 0.05 eV lower.", "0": "It found no state more than 0.05 eV lower.", "−1": "It found no state more than 0.05 eV lower.", "−2": "It found no state more than 0.05 eV lower.", "−3": "It found no state more than 0.05 eV lower."}}, "g0w0": {"method": "Our DFT code ran G₀W₀ from r²SCAN, without spin–orbit coupling, on the host's own cell, with a k-mesh of 4×4×4, and on the defect's closed shells, with the supercell's 72 sites and one k-point. A closed shell's quasiparticle gives the level with the atoms held, and our own code corrects that for the cell's size, taking its charge as a point. VASP's energy of the relaxation that follows is added where an electron leaves, and subtracted where one arrives. A level that takes several electrons at once is the mean of its steps. These levels weren't converged in the cell's size or checked against measurements, and a d or f level can depend strongly on the functional from which G₀W₀ starts.", "host's_gap_eV": 3.52, "levels": {"(+1/0)": {"r²SCAN's_level_as_percent_of_HSE06's_gap": 34, "G₀W₀'s_level_above_its_valence_band_eV": 0.97, "as_percent_of_its_gap": 28, "steps": [{"from_charge": 1, "to_charge": 0, "G₀W₀'s_level_with_the_atoms_held_eV": 1.64, "r²SCAN's_relaxation_energy_eV": 0.63, "change_in_a_larger_supercell_eV": -0.04}]}, "(−2/−3)": {"r²SCAN's_level_as_percent_of_HSE06's_gap": 75, "G₀W₀'s_level_above_its_valence_band_eV": 2.68, "as_percent_of_its_gap": 76, "steps": [{"from_charge": -3, "to_charge": -2, "G₀W₀'s_level_with_the_atoms_held_eV": 2.12, "r²SCAN's_relaxation_energy_eV": 0.53, "change_in_a_larger_supercell_eV": 0.03}]}}}}, "HSE06": {"method": {"name": "HSE06 supercell at one k-point, with the atoms relaxed from where r²SCAN left them after a search in PBEsol, and also from where the other hybrid did, and corrected for its size, with r²SCAN's changes of energy in a larger supercell of 144 atoms", "program": "Our DFT code, after the semilocal runs in VASP 6.6.1, with our own scripts for the search, the relaxations and the size correction", "known_error": "As it's run here, against 33 measured levels of 4d and 5d metals on a site (21 in Si or Ge), this method was 0.12 eV off on average, or 10% of the gap (32% at worst), and mostly too high, where guessing mid-gap is 26% off. Any that it didn't find in the gap (6) count as at its edge. That passed our mark. The tests of the method as it's run here weren't blind: the calculation, and our rules for which values count, were refined after results on those cases had been seen, though nothing was fitted to them."}, "values": {"host_band_gap_eV": 3.67, "stable_charges": [2, -1, -2, -3], "further_charges_may_be_stable": true, "transition_levels": [{"charges": "+2/-1", "above_valence_band_eV": 1.4, "below_conduction_band_eV": 2.27}, {"charges": "-1/-2", "above_valence_band_eV": 1.82, "below_conduction_band_eV": 1.85}, {"charges": "-2/-3", "above_valence_band_eV": 2.62, "below_conduction_band_eV": 1.05}]}}, "DD-RSH-CAM": {"method": {"name": "DD-RSH-CAM supercell at one k-point, with the atoms relaxed from where r²SCAN left them after a search in PBEsol, and also from where the other hybrid did, and corrected for its size, with r²SCAN's changes of energy in a larger supercell of 144 atoms", "program": "Our DFT code, after the semilocal runs in VASP 6.6.1, with our own scripts for the search, the relaxations and the size correction", "known_error": "As it's run here, against 31 measured levels of 4d and 5d metals on a site (21 in Si or Ge), this method was 0.17 eV off on average, or 13% of the gap (32% at worst), and mostly too high, where guessing mid-gap is 25% off. Any that it didn't find in the gap (6) count as at its edge. That passed our mark. It gave no value for 2 more. The tests of the method as it's run here weren't blind: the calculation, and our rules for which values count, were refined after results on those cases had been seen, though nothing was fitted to them."}, "values": {"host_band_gap_eV": 4.66, "stable_charges": [3, 2, -1, -2, -3], "transition_levels": [{"charges": "+3/+2", "above_valence_band_eV": 0.46, "below_conduction_band_eV": 4.2}, {"charges": "+2/-1", "below_conduction_band_eV": 2.74}, {"charges": "-1/-2", "above_valence_band_eV": 2.27, "below_conduction_band_eV": 2.39}, {"charges": "-2/-3", "above_valence_band_eV": 3.07, "below_conduction_band_eV": 1.59}], "capture_of_a_carrier": {"charge_before": -1, "captures": "electron", "zero_phonon_line_eV": 2.39, "relaxation_energy_eV": 1.02, "mean_phonon_energy_meV": 78, "huang_rhys_factor": 13.1, "classical_barrier_to_nonradiative_capture_eV": 0.46, "emission_peak_if_radiative_eV": 1.37, "emission_width_at_300_K_eV": 0.7}, "further_charges_may_be_stable": true}}}, "formation_energy_from_the_elements_in_mid_gap": {"about": "The guest comes from its element at 0 K, and any atom that it replaces returns to its own, so no compound limits their chemical potentials. The Fermi level is in the middle of HSE06's gap, and each method has its own lowest charge there. The elements have r²SCAN's structures and magnetic orders in each method, but for weak moments and moves worth under 0.05 eV, and any change that r²SCAN found in a larger supercell is added in each. Unless it's noted otherwise, the r²SCAN and rev-vdW-DF2 values are VASP's, shifted by our DFT code's difference from it on single points in r²SCAN. The HSE06 value comes from the same code and supercells as its levels, with no dispersion forces. The rev-vdW-DF2 value comes from single points in VASP on r²SCAN's structures and spins, at each charge within 0.5 eV of the lowest in r²SCAN. HSE06's and rev-vdW-DF2's formation energies haven't been checked against measurements. The charge in mid-gap is −1 in r²SCAN, −2 in HSE06, −1 in rev-vdW-DF2. HSE06's value rests on elemental Ti, and a hybrid is poorly suited to a metal with partly filled d bands.", "r²SCAN": {"program": "VASP, shifted towards our DFT code", "charge": -1, "energy_eV": 11.85}, "HSE06": {"program": "our DFT code", "charge": -2, "energy_eV": 12.4, "by_charge_with_fermi_level_at_valence_band_top_eV": {"+2": 10.04, "−1": 14.25, "−2": 16.07, "−3": 18.7}}, "rev-vdW-DF2": {"program": "VASP, shifted towards our DFT code", "charge": -1, "energy_eV": 11.45}, "agreement": {"on_the_sign": "they agree", "spread_eV": 0.95, "spread_as_percent_of_the_mean_size": 8}}, "explaining_quantities": {"about": "These are for the first supercell, and the charges that came out stable, except those whose energy is only an estimate. Each functional relaxes from the last one's structure, and stops once it's predicted to gain under 8 meV more (16 in r²SCAN, after its first step), so distances may be a few hundredths of an Å off its own minimum, or still the last one's. One k-point can split bonds that should be equal, by as much as 6% for a soft centre in a narrow gap, and so a splitting of that size doesn't show a real distortion. A guest's move off its site may be false too. Orbitals are Kohn–Sham ones at the supercell's one k-point, which misses the band edges, and count from that functional's own valence-band top with no correction for the cell's charge, so they aren't transition levels. The nearest atoms needn't all be bonded.", "host_band_edges_on_r²SCAN's_structure_with_the_mean_potentials_aligned": {"r²SCAN": {"valence_band_top_eV": 0.0, "conduction_band_bottom_eV": 2.51}, "HSE06": {"valence_band_top_eV": -0.63, "conduction_band_bottom_eV": 3.0}}, "host_static_permittivity_in_r²SCAN_principal_values": [27.2, 58.1, 58.1], "r²SCAN": {"moments_and_shares": "within VASP's atomic spheres", "nearest_atoms_of_the_replaced_atom_Å": {"O": [1.93, 1.93, 1.93, 1.93, 1.99, 1.99]}, "by_charge": {"+3": {"is_settled": false, "nearest_atoms_Å": {"O": [1.96, 2.01, 2.01, 2.09, 2.45]}, "guest_off_its_site_Å": 0.17, "largest_move_of_a_host_atom_Å": 1.45, "the_cell's_moment_μB": 2, "moment_on_the_guest_μB": 0.2, "highest_filled_orbital": {"eV": 0.09, "percent_on_the_guest": 16}, "lowest_empty_orbital": {"eV": 0.86, "percent_on_the_guest": 25}}, "+1": {"no_atom_moved_in_this_functional": true, "nearest_atoms_Å": {"O": [1.99, 1.99, 1.99, 1.99, 2.0, 2.0]}, "guest_off_its_site_Å": 0.01, "largest_move_of_a_host_atom_Å": 0.09, "the_cell's_moment_μB": 0, "highest_filled_orbital": {"eV": -0.11, "percent_on_the_guest": 1}, "lowest_empty_orbital": {"eV": 0.88, "percent_on_the_guest": 31}}, "0": {"no_atom_moved_in_this_functional": true, "nearest_atoms_Å": {"O": [1.97, 1.99, 2.02, 2.02, 2.08, 2.08]}, "guest_off_its_site_Å": 0.05, "largest_move_of_a_host_atom_Å": 0.14, "the_cell's_moment_μB": 1, "moment_on_the_guest_μB": 0.34, "highest_filled_orbital": {"eV": 0.46, "percent_on_the_guest": 30}, "lowest_empty_orbital": {"eV": 1.16, "percent_on_the_guest": 35}}, "-1": {"no_atom_moved_in_this_functional": true, "nearest_atoms_Å": {"O": [2.06, 2.06, 2.06, 2.06, 2.16, 2.16]}, "guest_off_its_site_Å": 0.0, "largest_move_of_a_host_atom_Å": 0.17, "the_cell's_moment_μB": 2, "moment_on_the_guest_μB": 0.78, "highest_filled_orbital": {"eV": 0.6, "percent_on_the_guest": 33}, "lowest_empty_orbital": {"eV": 1.6, "percent_on_the_guest": 41}}, "-2": {"no_atom_moved_in_this_functional": true, "nearest_atoms_Å": {"O": [2.04, 2.05, 2.07, 2.08, 2.38, 2.45]}, "guest_off_its_site_Å": 0.05, "largest_move_of_a_host_atom_Å": 0.44, "the_cell's_moment_μB": 1, "moment_on_the_guest_μB": 0.47, "highest_filled_orbital": {"eV": 1.05, "percent_on_the_guest": 40}, "lowest_empty_orbital": {"percent_on_the_guest": 47}}, "-3": {"no_atom_moved_in_this_functional": true, "nearest_atoms_Å": {"O": [2.12, 2.12, 2.12, 2.12, 2.44, 2.45]}, "guest_off_its_site_Å": 0.01, "largest_move_of_a_host_atom_Å": 0.46, "the_cell's_moment_μB": 0, "highest_filled_orbital": {"eV": 2.04, "percent_on_the_guest": 56}, "lowest_empty_orbital": {"eV": 3.0, "percent_on_the_guest": 0}}}}, "HSE06": {"moments_and_shares": "Hirshfeld's and Voronoi's, in our DFT code", "nearest_atoms_of_the_replaced_atom_Å": {"O": [1.93, 1.93, 1.98, 1.98]}, "by_charge": {"+2": {"nearest_atoms_Å": {"O": [1.96, 1.96, 2.04, 2.32], "Ti": [2.97]}, "guest_off_its_site_Å": 0.19, "largest_move_of_a_host_atom_Å": 1.39, "the_cell's_moment_μB": 1, "moment_on_the_guest_μB": 0.0, "highest_filled_orbital": {"eV": -0.03, "percent_on_the_guest": 10}, "lowest_empty_orbital": {"eV": 2.63, "percent_on_the_guest": 0}}, "-1": {"nearest_atoms_Å": {"O": [2.07, 2.07, 2.07, 2.07, 2.15, 2.15]}, "guest_off_its_site_Å": 0.0, "largest_move_of_a_host_atom_Å": 0.18, "the_cell's_moment_μB": 2, "moment_on_the_guest_μB": 0.84, "highest_filled_orbital": {"eV": 0.33, "percent_on_the_guest": 25}, "lowest_empty_orbital": {"eV": 2.57, "percent_on_the_guest": 41}}, "-2": {"nearest_atoms_Å": {"O": [2.06, 2.06, 2.1, 2.1, 2.38, 2.45]}, "guest_off_its_site_Å": 0.05, "largest_move_of_a_host_atom_Å": 0.45, "the_cell's_moment_μB": 1, "moment_on_the_guest_μB": 0.54, "highest_filled_orbital": {"eV": 0.77, "percent_on_the_guest": 32}, "lowest_empty_orbital": {"eV": 3.04, "percent_on_the_guest": 48}}, "-3": {"nearest_atoms_Å": {"O": [2.17, 2.17, 2.17, 2.17, 2.44, 2.45]}, "guest_off_its_site_Å": 0.01, "largest_move_of_a_host_atom_Å": 0.47, "the_cell's_moment_μB": 0, "highest_filled_orbital": {"eV": 1.87, "percent_on_the_guest": 54}, "lowest_empty_orbital": {"eV": 4.19, "percent_on_the_guest": 0}}}}, "DD-RSH-CAM": {"moments_and_shares": "Hirshfeld's and Voronoi's, in our DFT code", "nearest_atoms_of_the_replaced_atom_Å": {"O": [1.96, 1.96]}, "by_charge": {"+3": {"nearest_atoms_Å": {"O": [1.97, 2.02, 2.28, 2.45]}, "guest_off_its_site_Å": 0.19, "largest_move_of_a_host_atom_Å": 1.52, "the_cell's_moment_μB": 2, "moment_on_the_guest_μB": 0.05, "highest_filled_orbital": {"eV": 0.3, "percent_on_the_guest": 6}, "lowest_empty_orbital": {"eV": 3.51, "percent_on_the_guest": 9}}, "+2": {"nearest_atoms_Å": {"O": [1.96, 1.97, 2.05, 2.31], "Ti": [2.96]}, "guest_off_its_site_Å": 0.19, "largest_move_of_a_host_atom_Å": 1.41, "the_cell's_moment_μB": 1, "moment_on_the_guest_μB": 0.0, "highest_filled_orbital": {"eV": -0.03, "percent_on_the_guest": 9}, "lowest_empty_orbital": {"eV": 3.71, "percent_on_the_guest": 38}}, "-1": {"nearest_atoms_Å": {"O": [2.08, 2.08, 2.08, 2.08, 2.15, 2.15]}, "guest_off_its_site_Å": 0.0, "largest_move_of_a_host_atom_Å": 0.19, "the_cell's_moment_μB": 2, "moment_on_the_guest_μB": 0.87, "highest_filled_orbital": {"eV": 0.09, "percent_on_the_guest": 18}, "lowest_empty_orbital": {"eV": 3.52, "percent_on_the_guest": 43}}, "-2": {"nearest_atoms_Å": {"O": [2.07, 2.07, 2.11, 2.11, 2.36, 2.43]}, "guest_off_its_site_Å": 0.05, "largest_move_of_a_host_atom_Å": 0.44, "the_cell's_moment_μB": 1, "moment_on_the_guest_μB": 0.59, "highest_filled_orbital": {"eV": 0.75, "percent_on_the_guest": 29}, "lowest_empty_orbital": {"eV": 4.08, "percent_on_the_guest": 52}}, "-3": {"nearest_atoms_Å": {"O": [2.18, 2.18, 2.18, 2.19, 2.42, 2.42]}, "guest_off_its_site_Å": 0.01, "largest_move_of_a_host_atom_Å": 0.46, "the_cell's_moment_μB": 0, "highest_filled_orbital": {"eV": 1.76, "percent_on_the_guest": 52}, "lowest_empty_orbital": {"eV": 5.17, "percent_on_the_guest": 0}}}}}, "structure": {"host": {"relaxed_in": "r²SCAN", "relaxed_by": "our DFT code", "origin_choice": 2, "cell": {"a": 3.778, "c": 9.58}, "sites": [["Ti", "4a", 0, 0.75, 0.125], ["O", "8e", 0, 0.25, 0.0823]], "starting_structure": "a measured one from the Crystallography Open Database"}, "defect_in_r²SCAN": {"supercell_vectors_Å": [[0.0, 0.0, 9.58], [-7.555, 7.555, 0.0], [-9.444, -1.889, 4.79]], "the_16_nearest_atoms_from_the_guest_by_charge_Å": {"+3, not settled": [["O", 0.08, 1.87, -0.43], ["O", 0.02, -0.19, -1.95], ["O", 0.12, 0.03, 2.0], ["O", 0.56, -1.93, 0.14], ["O", -1.98, -0.41, 0.54], ["O", 1.77, -1.6, 0.53], ["Ti", 0.0, 1.86, -2.38], ["Ti", -1.92, -0.11, 2.45], ["Ti", 0.05, -2.04, -2.49], ["Ti", 1.9, -0.17, 2.63], ["Ti", 0.02, 3.74, 0.11], ["O", -1.86, 1.73, -2.75], ["O", 1.9, 1.72, -2.74], ["Ti", -3.82, -0.15, 0.02], ["O", -1.88, 1.75, 2.86], ["O", -1.89, -2.04, -2.74]], "+1": [["O", 0.0, -0.01, -1.99], ["O", 0.01, 0.0, 1.99], ["O", -1.94, -0.02, 0.42], ["O", -0.01, 1.94, -0.42], ["O", 1.95, 0.02, 0.42], ["O", 0.01, -1.95, -0.42], ["Ti", -1.94, 0.0, 2.4], ["Ti", 0.0, 1.93, -2.41], ["Ti", 1.95, -0.02, 2.4], ["Ti", 0.01, -1.95, -2.41], ["Ti", 0.0, 3.84, 0.06], ["Ti", 0.01, -3.84, 0.06], ["Ti", -3.84, 0.0, -0.07], ["Ti", 3.84, -0.01, -0.07], ["O", -1.89, 1.88, 2.8], ["O", -1.88, 1.89, -2.81]], "0": [["O", 0.01, 0.0, 1.97], ["O", 0.0, -0.01, -1.99], ["O", -1.98, -0.03, 0.4], ["O", 1.98, 0.02, 0.4], ["O", -0.03, 2.02, -0.5], ["O", 0.02, -2.02, -0.5], ["Ti", -1.95, 0.0, 2.35], ["Ti", 1.96, -0.02, 2.35], ["Ti", 0.0, 1.94, -2.43], ["Ti", 0.01, -1.95, -2.43], ["Ti", 0.01, -3.83, -0.02], ["Ti", 0.0, 3.83, -0.01], ["Ti", -3.83, 0.0, -0.08], ["Ti", 3.83, -0.01, -0.08], ["O", -1.9, -1.88, 2.75], ["O", -1.9, 1.89, 2.75]], "-1": [["O", -2.0, -0.01, 0.48], ["O", -0.02, 2.0, -0.48], ["O", 2.01, 0.01, 0.48], ["O", 0.02, -2.01, -0.48], ["O", 0.0, -0.01, -2.16], ["O", 0.01, 0.0, 2.16], ["Ti", 0.0, 1.9, -2.41], ["Ti", -1.9, -0.01, 2.41], ["Ti", 1.91, -0.01, 2.41], ["Ti", 0.01, -1.91, -2.41], ["Ti", 0.0, 3.81, 0.01], ["Ti", -3.81, 0.0, -0.01], ["Ti", 0.01, -3.81, 0.01], ["Ti", 3.81, -0.01, -0.01], ["O", 1.88, 1.91, -2.81], ["O", -1.87, -1.93, -2.81]], "-2": [["O", -1.99, -0.01, 0.47], ["O", 1.99, 0.0, 0.47], ["O", -0.02, 1.99, -0.58], ["O", 0.03, -1.99, -0.58], ["O", 0.01, 0.01, 2.38], ["O", 0.0, -0.01, -2.45], ["Ti", -1.85, -0.01, 2.4], ["Ti", 1.86, 0.0, 2.4], ["Ti", 0.01, 1.84, -2.5], ["Ti", 0.0, -1.85, -2.5], ["Ti", 0.0, 3.77, -0.08], ["Ti", 0.0, -3.77, -0.08], ["Ti", -3.78, 0.0, -0.03], ["Ti", 3.78, -0.01, -0.03], ["O", -1.95, -1.88, 2.77], ["O", 1.95, 1.88, 2.77]], "-3": [["O", -0.03, 2.05, -0.55], ["O", -2.05, 0.0, 0.56], ["O", 0.02, -2.05, -0.55], ["O", 2.05, -0.04, 0.56], ["O", 0.0, 0.0, 2.44], ["O", -0.01, -0.01, -2.45], ["Ti", 0.0, 1.83, -2.43], ["Ti", 1.84, -0.01, 2.43], ["Ti", -1.85, -0.01, 2.43], ["Ti", 0.0, -1.87, -2.42], ["Ti", -0.01, 3.79, -0.05], ["Ti", 3.79, -0.01, 0.06], ["Ti", -3.79, 0.0, 0.06], ["Ti", 0.0, -3.8, -0.05], ["O", 1.86, 1.94, -2.81], ["O", 1.95, 1.85, 2.82]]}}}, "notes": {"on all the methods": ["Charges from +3 to −3 were calculated, in a supercell of 72 atoms whose images lie 9.6 Å apart. There, at one mean-value k-point, away from Γ, VASP relaxed 100 defect structures with PBEsol, and then, with r²SCAN, the best at each charge that the defect held. A relaxation stops, often at its first step in the second functional, once it is predicted to gain under 4 meV more in the first or 8 meV in the second (16 after its first step), and that gain is counted. One that runs out of steps may have up to 50 meV left. The size correction (after Kumagai and Oba) uses a static permittivity of 27 to 58 by axis. Of the structures in PBEsol, 60 began from random distortions, at charges of +3, +2, +1, 0, −1, −2 and −3, and 22 of these came to no usable end. Where PBEsol left other forms near the best there, the lowest few were relaxed in r²SCAN too. Last, six in PBEsol began from the best structure of a nearby charge. That stage, with its finds carried to nearby charges, lowered the first supercell's own state by 0.17 eV at +2. Since the first supercell's size can decide between close structures, three more of them, at a charge of −3, were relaxed in r²SCAN in a larger one too. No clearly lower state came of that.", "Only the nearest neighbours are listed, so longer bonds may be left out.", "Every value leaves out spin–orbit coupling, which in r²SCAN hardly changes the host's gap.", "The host was relaxed with its symmetry kept. On a coarser k-mesh that both codes took, VASP's gap with the supercell's PAW files differs from our DFT code's in HSE06 by −0.082 eV (−2.3%), and in DD-RSH-CAM by −0.095 eV (−2.1%). The conduction-band bottom is set by our DFT code's gap, so depths below it from VASP's cells would change by as much against VASP's own.", "DD-RSH-CAM's share of exact exchange comes from the electronic permittivity in r²SCAN, and wasn't made self-consistent. Fitted to the screening in the random-phase approximation on r²SCAN's bands, its inverse range is 1.39 Å⁻¹.", "The search can still miss a lower structure. In 91 settled defects of a random sample, twelve further random starting structures at each charge that they held lowered the least energy at some Fermi level by over 0.1 eV in 11, in r²SCAN's first supercell. The median of those falls was 0.4 eV (17% of the gap), and the largest 1.9 eV. Counting unstable charges too, 27 of 424 states fell by over 0.1 eV. This record's values include no such further random structures.", "At a charge of +2, the stage with random starts replaced the search's earlier state, for a gain of under 0.5 eV. That earlier state didn't go on to any larger supercell or hybrid, where it could be the lower. ", "To scale any error here, 0.1 eV is 2.8% of this crystal's gap in HSE06. The tests and other runs of ours that the methods' notes cite mostly used earlier builds of the programs."], "on r²SCAN": ["Aligned by the mean electrostatic potential, HSE06's valence-band top lies 0.63 eV below r²SCAN's, and its conduction-band bottom 0.49 eV above r²SCAN's, whose gap is 2.51 eV with the supercell's settings. Unless it is said below, a deep level stays put while those edges move, so its depth changes by that edge's shift.", "With r²SCAN, VASP also relaxed the states that are stable or nearly so in a larger supercell, of 144 atoms whose images lie 12.2 Å apart, and corrected them likewise. That changed their energies by +0.17 eV at +3, −0.01 eV at +2, +0.03 eV at +1, −0.01 eV at 0, 0.00 eV at −1, +0.06 eV at −2 and +0.09 eV at −3. The results include those changes, while the structures and the relaxation that follows a capture are the first cell's. Any other charge takes the change of the nearest one that was repeated. Not all of that is settled.", "At a charge of −3, it has 6 O at 2.12 to 2.45 Å, where Ti had 6 O at 1.93 to 1.99 Å. At a charge of −2, with one unpaired electron and 47% of the atoms' spin on one Ag, it has 6 O at 2.04 to 2.45 Å, where Ti had 6 O at 1.93 to 1.99 Å. At a charge of −1, with two unpaired electrons and 40% of the atoms' spin on one Ag, it has 6 O at 2.06 to 2.16 Å, where Ti had 6 O at 1.93 to 1.99 Å. At a charge of 0, with one unpaired electron and 62% of the atoms' spin on one Ag and two O, it has 6 O at 1.97 to 2.08 Å, where Ti had 6 O at 1.93 to 1.99 Å. At a charge of +1, it has 6 O at 1.99 Å, where Ti had 6 O at 1.93 to 1.99 Å.", "At a charge of −2 the defect can capture a hole from the valence-band top, which frees 2.00 eV. The atoms then move, by 2.1 amu^½ Å in mass-weighted distance, and give 0.81 eV to phonons, so the emission peaks at 1.19 eV. Of that relaxation, 0.23 eV is the correction for the cell's size, mostly for the ions' polarisation beyond it. The motion and its forces are only those within the cell. The two states' parabolas cross 0.44 eV up, which is the classical barrier to capture without light. Any error in HSE06's gap passes into these energies. With the atoms held, the captured hole's level lies near its band as the supercell's own run has that, which needn't be at the edge from which these energies count. So it may be mixed with that band's states, which would weaken the forces, and the phonons' energy, the Huang–Rhys factor and any emission's width aren't settled. This isn't the light of a transition within Ag's own d or f shells, which wasn't calculated. The hole is taken from its band's edge, though by this method it first traps itself in this crystal, by 0.35 eV, which would lower the zero-phonon line by as much. In our tests of an earlier version of this method in GaN, emission peaks were 0.15 to 0.9 eV too low, or 4 to 26% of its gap.", "Where Ag has a partly filled d or f shell, its levels are less sure, since r²SCAN misplaces such a shell. The spin isn't settled, since in the first supercell, with no unpaired electrons the charge of +3 lies only about 0.04 eV higher than with two.", "At a charge of +3, some of the holes are in a bond between the host's own O atoms. In r²SCAN the lowest such bond that we found in the perfect crystal, calculated likewise, has its own level (+2/0) 0.58 eV above the valence-band top. The defect's state in r²SCAN lies about as low as it would with such holes in such bonds far away, so they are taken as the host's, and that method counts no charge from +3 up. Whether a charge more positive than +1 is stable isn't known, since that turns on an energy that this method can't give.", "These numbers aren't settled, and are only for information. With the Fermi level at the valence-band top, the formation energy came out at 2.01 eV at a charge of +3 and 2.75 eV at +2. Counted from the valence-band top, the runs put the level (+3/+1) at 0.56 eV.", "O₂ is taken as no richer than at 1000 K and 1 bar, and all else is at 0 K. With the Fermi level less than 0.10 eV below the conduction-band bottom its energy is below zero, so it would form until it had pushed the Fermi level back.", "In such a compound of Ti, HSE06's gap may be too wide as well as too narrow, and the levels' depths err with it. The edges' error also passes into the formation energies of charged states, and of those with a shallow or localised carrier.", "The chemical potentials rest on energies at 0 K in r²SCAN, by our DFT code, of the elements, the host and any competing phases, each relaxed within its symmetry and searched for lower magnetic states in small cells. Those phases were picked from lists of known and predicted crystals by earlier calculations and learned potentials' estimates, so one may have been missed. Unmeasured cells that seem to be only the host with a little of the guest weren't counted.", "No charge more positive than +3 was calculated, though it may reach one, so a level may be missing, and the formation energy too high."], "on HSE06": ["Our DFT code then relaxed the perfect cell and nine of the defect's structures in HSE06, on the same lattice. The perfect cell's atoms moved by up to 0.01 Å, which gained 0.06 eV, and the defect's structures were given the same moves beforehand. The valence-band top and the gap of 3.67 eV are HSE06's by our DFT code for the crystal's own cell, whose atoms were relaxed likewise, but on a k-mesh and with its symmetry kept. That widened the gap by 0.04 eV.", "At each structure's end our DFT code searched for a lower electronic state, with the net spin free. The atoms were held in that search, so it can miss a state that is lower only once they have moved. For the states that count it found none more than 0.03 eV lower.", "At a charge of +2 the defect was also relaxed from the structure and spin that it has in DD-RSH-CAM, which gave no clearly lower state that it holds tightly.", "With r²SCAN, VASP also relaxed the states that are stable or nearly so in a larger supercell, of 144 atoms whose images lie 12.2 Å apart, and corrected them likewise. That changed their energies by +0.17 eV at +3, −0.01 eV at +2, +0.03 eV at +1, −0.01 eV at 0, 0.00 eV at −1, +0.06 eV at −2 and +0.09 eV at −3. HSE06 wasn't run in that cell, and its energies at those charges are given the same changes. Any other charge takes the change of the nearest one that was repeated.", "As the Fermi level rises through the gap, the defect's charge goes from +2 to −1, then −2, then −3. (+2/−1) lies 1.40 eV above the valence-band top and 2.27 eV below the conduction-band bottom. It takes more than one electron at once (negative U), and there the charge +1 lies 0.44 eV higher and 0 lies 0.08 eV higher. (−1/−2) lies 1.82 eV above the valence-band top and 1.85 eV below the conduction-band bottom. (−2/−3) lies 2.62 eV above the valence-band top and 1.05 eV below the conduction-band bottom.", "Counting from the valence-band top, the study from r²SCAN's energies, in HSE06's gap of 3.63 eV on r²SCAN's structure, has (+3/+1) at 0.56 eV; (+1/0) at 1.24 eV; (0/−1) at 1.49 eV; (−1/−2) at 2.00 eV; (−2/−3) at 2.74 eV. Not all of that study's levels are settled.", "The defect's own relaxation in HSE06 gained 0.17 eV at +3, 0.85 eV at +2, 0.03 eV at +1, 0.01 eV at 0, 0.01 eV at −1, 0.04 eV at −2 and 0.12 eV at −3.", "The following capture's numbers are only for information, and aren't settled, since one of its two states isn't counted as stable. At a charge of +1 the defect can capture a hole from the valence-band top, which frees 1.84 eV. The atoms then move, by 8.7 amu^½ Å in mass-weighted distance, and give 2.07 eV to phonons, which is more than that, so it gives off no light. Of that relaxation, 0.13 eV is the correction for the cell's size, mostly for the ions' polarisation beyond it. The motion and its forces are only those within the cell. Any error in HSE06's gap passes into these energies. So this capture's relaxation may include a step from one well to another, which one pair of parabolas doesn't describe, and no phonon energy, Huang–Rhys factor, barrier or width is given. This capture is at the level (+2/+1), 1.84 eV above the valence-band top and 1.83 eV below the conduction-band bottom. That isn't among the levels above, since the state at a charge of +1 misses being stable by 0.44 eV where it comes nearest.", "Where Ag has a partly filled d or f shell, its levels are less sure, since its starting structures and spins come from semilocal functionals, and a hybrid too can misplace such a shell.", "In such a compound of Ti, HSE06's gap may be too wide as well as too narrow, and the levels' depths err with it.", "The search can miss holes that are trapped on separate anions, and the hybrid was given a further start for them only where its notes say so, on one choice of atoms. So a state with several holes may lie lower than any here, by some tenths of an eV or more, which would move or add levels on the valence band's side.", "At a charge of +2, some of the holes are in a bond between the host's own O atoms. In HSE06 the lowest such bond that we found in the perfect crystal, calculated likewise, has its own level (+2/0) 0.83 eV above the valence-band top. To move two of the defect's holes into one far away would cost 1.22 eV at +2."], "on DD-RSH-CAM": ["Our DFT code then relaxed the perfect cell and nine of the defect's structures in DD-RSH-CAM, on the same lattice. The perfect cell's atoms moved by up to 0.02 Å, which gained 0.19 eV, and the defect's structures were given the same moves beforehand. The valence-band top and the gap of 4.66 eV are DD-RSH-CAM's by our DFT code for the crystal's own cell, whose atoms were relaxed likewise, but on a k-mesh and with its symmetry kept. That widened the gap by 0.09 eV. DD-RSH-CAM's share of exact exchange falls from 100% at short range to 17% at long range, which is the inverse of the crystal's electronic permittivity, and is half way between at 0.3 Å. Where a band edge is made of d levels whose shell isn't full, DD-RSH-CAM's gap can be far too wide: by 1 to 3 eV in the monoxides from MnO to NiO (Liu et al., 2020, J. Phys.: Condens. Matter 32, 015502). In our tests it is 0.7 eV too wide in TiO₂, whose shell is empty, and in LiCoO₂, whose cobalt has no moment, it is 6.5 eV where HSE06 gives 4.2.", "At each structure's end our DFT code searched for a lower electronic state, with the net spin free. The atoms were held in that search, so it can miss a state that is lower only once they have moved. For the states that count it found none more than 0.03 eV lower.", "At a charge of +2 the defect was also relaxed from the structure and spin that it has in HSE06, which gave the state that counts, whose gain on relaxing is from there.", "With r²SCAN, VASP also relaxed the states that are stable or nearly so in a larger supercell, of 144 atoms whose images lie 12.2 Å apart, and corrected them likewise. That changed their energies by +0.17 eV at +3, −0.01 eV at +2, +0.03 eV at +1, −0.01 eV at 0, 0.00 eV at −1, +0.06 eV at −2 and +0.09 eV at −3. DD-RSH-CAM wasn't run in that cell, and its energies at those charges are given the same changes. Any other charge takes the change of the nearest one that was repeated.", "It takes more than one electron at once (negative U), and there the charge +1 lies 1.14 eV higher and 0 lies 0.42 eV higher. (−1/−2) lies 2.27 eV above the valence-band top and 2.39 eV below the conduction-band bottom. (−2/−3) lies 3.07 eV above the valence-band top and 1.59 eV below the conduction-band bottom.", "Counting from the valence-band top, the study from r²SCAN's energies, in HSE06's gap of 3.6 eV, has (+3/+1) at 0.56 eV; (+1/0) at 1.24 eV; (0/−1) at 1.49 eV; (−1/−2) at 2.00 eV; (−2/−3) at 2.74 eV. That puts (+3/+1) 3.07 eV, (+1/0) 2.40 eV, (0/−1) 2.14 eV, (−1/−2) 1.64 eV and (−2/−3) 0.90 eV below HSE06's conduction-band bottom. Not all of that study's levels are settled.", "The defect's own relaxation in DD-RSH-CAM gained 0.41 eV at +3, 0.03 eV at +2, 0.04 eV at +1, 0.03 eV at 0, 0.03 eV at −1, 0.07 eV at −2 and 0.22 eV at −3.", "At a charge of −1 the defect can capture an electron from the conduction-band bottom, which frees 2.39 eV. The atoms then move, by 2.1 amu^½ Å in mass-weighted distance, and give 1.02 eV to phonons, so the emission peaks at 1.37 eV. Of that relaxation, 0.35 eV is the correction for the cell's size, mostly for the ions' polarisation beyond it. The motion and its forces are only those within the cell. By the forces that set off that motion, the phonons' mean energy is 78 meV, and so the Huang–Rhys factor is 13. That makes the band 0.67 eV wide at half its height in the cold, and 0.70 eV at 300 K. The two states' parabolas cross 0.46 eV up, which is the classical barrier to capture without light. Any error in DD-RSH-CAM's gap passes into these energies. Stiff modes rule the phonons' mean energy, so the Huang–Rhys factor is a lower bound. This isn't the light of a transition within Ag's own d or f shells, which wasn't calculated. This hybrid's light, as it's calculated here, wasn't checked against measurement.", "Where Ag has a partly filled d or f shell, its levels are less sure, since its starting structures and spins come from semilocal functionals, and a hybrid too can misplace such a shell.", "The search didn't go past a charge of +3, at which two O are bonded to each other. Such a state can often take a further hole, so a higher charge may be stable.", "The search can miss holes that are trapped on separate anions, and the hybrid was given a further start for them only where its notes say so, on one choice of atoms. So a state with several holes may lie lower than any here, by some tenths of an eV or more, which would move or add levels on the valence band's side.", "At a charge of +3 or +2, some of the holes are in a bond between the host's own O atoms. In DD-RSH-CAM the lowest such bond that we found in the perfect crystal, calculated likewise, has its own level (+2/0) 1.30 eV above the valence-band top. To move two of the defect's holes into one far away would cost 0.93 eV at +3 and 1.67 eV at +2."]}, "run_times": ["HSE06 single point, with a search for lower states, in our DFT code, 2 runs (72 atoms): 349 to 765 s each on 8 vCPUs (AMD EPYC).", "HSE06 relaxation, with a search for lower states, in our DFT code, 11 runs (72 atoms): 170 to 2,741 s each on 8 vCPUs (AMD EPYC, Intel Xeon).", "HSE06 band edges of the host in our DFT code (6 atoms): 8 s on 16 vCPUs (AMD EPYC).", "HSE06 relaxation of the host's own cell in our DFT code (6 atoms): 70 s on 8 vCPUs (Intel Xeon).", "HSE06 band edges of the host in our DFT code (6 atoms): 18 s on 8 vCPUs (AMD EPYC).", "DD-RSH-CAM single point, with a search for lower states, in our DFT code, 2 runs (72 atoms): 396 to 780 s each on 8 vCPUs (AMD EPYC).", "DD-RSH-CAM relaxation, with a search for lower states, in our DFT code, 10 runs (72 atoms): 197 to 18,459 s each on 8 vCPUs (AMD EPYC, Intel Xeon).", "DD-RSH-CAM band edges of the host in our DFT code (6 atoms): 13 s on 16 vCPUs (AMD EPYC).", "DD-RSH-CAM relaxation of the host's own cell in our DFT code (6 atoms): 35 s on 8 vCPUs (AMD EPYC).", "DD-RSH-CAM band edges of the host in our DFT code (6 atoms): 32 s on 8 vCPUs (AMD EPYC).", "HSE06 single point of a reference in our DFT code, 2 runs (1 to 2 atoms): 16 to 37 s each on 8 vCPUs (AMD EPYC).", "r²SCAN single point, with a search for lower states, in our DFT code, 7 runs (72 atoms): 30 to 333 s each on 8 vCPUs (AMD EPYC, Intel Xeon).", "r²SCAN single point of a reference in our DFT code, 2 runs (1 to 2 atoms): 4 to 6 s each on 8 vCPUs (AMD EPYC).", "G₀W₀ of the host in our DFT code (6 atoms): 8 s on 16 vCPUs (AMD EPYC).", "G₀W₀ of a doped supercell in our DFT code, 2 runs (72 atoms): 244 s each on 16 vCPUs (Intel Xeon)."]}